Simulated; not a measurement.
{"formula": "NiPd3Zn", "space_group": "C2/c", "property": "plasma frequency and Fermi velocity", "method": {"name": "r²SCAN", "program": "The DFT code and BoltzTraP2 26.3.1", "known_error": "In our tests on 28 metals, its plasma frequencies missed the measured ones by 13% in the median and were mostly too high, most of all in the magnets Fe and FeSn, at 1.7 and 2.6 times the measured."}, "notes": ["BoltzTraP2 interpolated the bands from 10253 irreducible k-points. The sums over the Fermi surface are at 300 K, without spin–orbit coupling. The plasma frequency is Drude's, unscreened. All electrons are taken to have one mean free path λ, which isn't calculated. Correlations that make electrons heavier are left out.", "These are the figures of the magnetic order that is given, and can change much with that order.", "The remaining notes are on the crystal's structure and ground state.", "r²SCAN can give a metal moments that are too large, or that the real one lacks, and can choose the wrong order."], "values": {"plasma_frequency_eV": 4.71, "rms_fermi_velocity_1e5_m_per_s": 3.92, "resistivity_times_mean_free_path_1e-16_ohm_m2": 12.6, "lowest_plasma_frequency_eV": 4.03, "highest_plasma_frequency_eV": 5.08, "resistivity_times_mean_free_path_along_best_axis_1e-16_ohm_m2": 11.4, "resistivity_times_mean_free_path_along_worst_axis_1e-16_ohm_m2": 14.4, "spin_polarisation_of_current_percent": 63}, "structure": {"cell": {"a": 4.48, "b": 14.137, "c": 4.472, "beta": 102.6}, "sites": [["Ni", "4e", 0, 0.1492, 0.25], ["Pd", "4e", 0, 0.5579, 0.25], ["Pd", "4e", 0, 0.7519, 0.25], ["Pd", "4e", 0, 0.9447, 0.25], ["Zn", "4e", 0, 0.3485, 0.25]], "relaxed_in": "r²SCAN", "starting_structure": "a calculated one from the Alexandria database"}, "ground_state": {"method": "r²SCAN", "program": "dft", "energy_above_hull_meV_per_atom": 60, "magnetic_order": "ferromagnetic"}, "notes_on_the_results": {"notes": ["The plasma frequency is 5.08 eV at 14° from [10−1], 4.94 at 14° from [101] and 4.03 along b, with a root mean square of 4.71.", "The resistivity times λ is 11.4 × 10⁻¹⁶ Ω m² at 9° from [101], 12.2 at 9° from [10−1] and 14.4 along b, with a harmonic mean of 12.6.", "The mean plasma frequency is 4.25 eV for the majority spin and 2.03 eV for the minority spin, which add in squares. In these sums the two spins have 0.17 and 0.59 states per eV and atom, with root-mean-square velocities of 7.42 and 1.92 × 10⁵ m/s. With one relaxation time, the current's spin polarisation is 63%, in favour of the majority spin."]}, "run_times": {"this_property": ["r²SCAN single point with band energies, 41 runs (10 atoms, 672 k-points, spin-polarised): from 28 s to 2.4 min (both of those: bands at 446 k-points) on 16 vCPUs, summing to 39 min.", "BoltzTraP2, band interpolation and Boltzmann transport, 3 runs (10 atoms): from 22 s (16 bands, 182 irreducible k-points) to 30 s (16 bands, 1,192 irreducible k-points) on 4 vCPUs (AMD EPYC), summing to 80 s.", "BoltzTraP2, band interpolation and Boltzmann transport, 2 runs (10 atoms, 17 bands): 56 s (3,441 irreducible k-points) and 6.2 min (10,253 irreducible k-points) on 32 vCPUs.", "Together these used 14 vCPU-hours."]}}